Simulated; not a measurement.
{"film": "amorphous In–Zn oxide (In:Zn = 2:1)", "defect": "one H in an oxygen vacancy", "method": "Plane-wave PAW DFT in VASP 6.6.1, with the potentials In_d, Ga_d_GW, Zn, O and H, at 450 eV, in a periodic amorphous cell of about 72 metal atoms, made self-consistent at the one k-point (¼, ¼, ¼). Each run begins with a rough one in PBEsol, which in a charged cell gives a BRMIX warning, as it starts from neutral atoms. Every run is a single point at a structure that r²SCAN relaxed in our DFT code, in a cell that a learned potential had quenched. A defect's structure is a minimum from a search about one site. It needn't be the lowest there, nor its charge the stable one. The cell has one defect for about 100 O, and a uniform background cancels any charge. Its O are matched to the perfect film's by the least movement, which also names any vacant site, and a distance from the defect is from the nearest of that site and its H. r²SCAN and LAK are meta-GGAs, and HSE06 is a screened hybrid. A hyperfine coupling, as ESR or ENDOR sees it, is between the cell's one unpaired electron and a nucleus, with the atoms at rest, scalar relativity and no spin–orbit coupling. It has an isotropic (Fermi contact) part and a dipolar one, and its principal values include both. The core's polarisation is included for O, and left out for the metals. The nuclear g-factors are 5.586 for ¹H, −0.758 for ¹⁷O, 1.231 for ¹¹⁵In, 1.344 for ⁶⁹Ga and 0.350 for ⁶⁷Zn, from PySCF's table. An atom's spin is that within its own sphere, so the atoms' spins add up to less than one, and H's small sphere holds only about 37% of a neutral H atom's. The spread is the share of the atoms over which the spin lies, by the participation ratio of their spins' sizes. The pattern's standard deviation is that in field of all the ESR lines together, resolved splittings included, from the couplings of all the cell's In, Ga and H, taken as those isotopes, over all directions, at a g of 2 and in a much greater field. It isn't one line's width, and where one nucleus gives most of it, ESR may see separate lines. In, Ga and Zn count as bonded to O within 2.65, 2.35 and 2.5 Å, and to H within 2.45, 2.2 and 2.25, and H to O within 1.3.", "film's_making": "The film is modelled by 8 cubic, periodic and stoichiometric cells of 168 atoms, with no surface and no hydrogen of their own. A learned potential cooled each from a melt, at 30 K/ps from 1,900 to 700 K, at no pressure. Most compositions were cooled more slowly, but those like this one then tend to crystallise. r²SCAN relaxed the cells to zero pressure, though a cube keeps a shear stress of about 1 GPa, and aged them: it put a vacancy (neutral, and +2) or a proton at each O, or a hydride beside each metal atom, relaxed, undid that and relaxed again, and kept any form that was over 0.04 eV lower with no O–O or metal–metal bond. A wider search can still find lower ones. A sputtered or ALD film isn't made so, and its structure may differ.", "known_errors": "Such a form is almost never the stable one, and many sites have none. Of about 2,100, 99% lay over the mean of the two neighbouring charges in HSE06, and a neutral H atom by 1.7 to 3.2 eV. In eight small radicals in r²SCAN, each element's largest principal values were on average within 3% of those of PySCF with all electrons. In another, whose spin lies in a p orbital of O, r²SCAN's isotropic part there was 50% too large, and HSE06's 4%. At a Zn with spin in its d shell, the core's term that is left out can exceed the isotropic coupling. In six defects' cells in r²SCAN, four k-points moved the largest isotropic coupling by at most 3%, though in three the gap closed, so a larger cell, which wasn't tried, might not hold the electron so. LAK's and HSE06's values are at r²SCAN's structure, and would differ at their own. No second code has repeated a film.", "lab_check": "Against the largest principal values at ten nuclei, of interstitial Zn in ZnSe, H in CaF₂, muonium in MgO and the radicals ZnH, GaO and InO, HSE06's median miss was 5%, with eight within 30%, which passes our bars of 15% and three quarters. r²SCAN's was 5%, and LAK's 6%. But the only Ga and In among them, in GaO and InO, were 46 and 68% too small in HSE06, 30 and 44% in r²SCAN, and 10 and 12% in LAK. We found no measured coupling of a vacancy, or in a film.", "series": "Hyperfine couplings: single H atoms in oxygen vacancies in amorphous In–Zn oxide (In:Zn = 2:1)", "cell": {"name": "cell 6, site 77", "atoms_with_no_defect": "In48 Zn24 O96", "side_Å": 13.01, "film's_density_g/cm³": 6.48}, "charge": "0", "hydrogen_is": "H on metal", "metals_about_the_vacant_site_in_the_perfect_film": "InZn2", "atoms_within_4_Å_of_the_defect_or_described_below,_by_their_numbers_in_this_cell,_xyz_in_Å": "the vacant site: -3.27 0.14 -0.46; H 167: 0.00 0.00 0.00; Zn 71: 0.58 -1.50 -0.60; In 41: -1.53 1.03 -0.31; In 19: -3.34 -1.55 0.54; O 118: -2.36 1.19 -2.32; In 36: -2.77 -0.85 -2.85; O 147: -0.90 -1.66 -1.86; In 0: -4.63 1.69 1.27; O 152: -3.41 -2.40 -1.48; O 84: -0.64 0.22 2.69; O 76: -2.52 2.31 1.12; O 112: 2.23 1.46 -0.88; O 79: -4.13 -0.16 2.23; Zn 49: 1.65 0.43 -2.33; O 130: -0.49 2.80 -0.74; Zn 51: 1.24 2.75 0.17; O 94: -5.82 -0.89 -1.79; O 95: 2.44 -0.48 1.90; O 165: -5.15 2.35 -1.92; O 125: 1.85 -1.55 -2.21; O 99: 1.66 -2.83 0.28; O 102: -6.36 0.59 0.61; O 101: -1.72 -2.42 1.47; Zn 67: 1.33 -2.30 2.11; Zn 69: 3.36 0.50 0.40; O 98: -5.23 -2.45 0.76; O 142: 0.99 2.60 2.08; O 140: 0.18 0.41 -3.60; In 40: 1.35 0.73 3.32; O 72: -4.30 0.00 -4.03; Zn 52: -1.22 -1.53 3.16; In 26: -3.92 2.17 -3.59; In 34: 6.21 1.01 -1.62; In 45: -1.14 2.35 2.85; In 23: -4.34 0.59 4.32", "about_this_form": ["In r²SCAN this form's highest filled level lies over the conduction edge or within 0.3 eV of it, so in a larger cell the band may take its electrons."], "electrons": "one more than O²⁻, OH⁻, H⁻ and H₂ need", "spin's_spread": {"r²SCAN": 0.068, "LAK": 0.064, "HSE06": 0.058}, "atom_with_the_most_spin_in_its_sphere": {"r²SCAN": "In 19", "LAK": "In 19", "HSE06": "In 19"}, "nuclei,_which_are_any_H_and_the_atoms_with_the_most_spin_or_contact_density": [{"nucleus": "¹H of atom 167", "neighbours_(and_how_many_O_each_metal_has)": "Zn at 1.72 Å (3 O), In at 1.87 Å (3 O); nearest O at 2.65 and 2.77 Å", "spin_in_s,_p_and_d": {"r²SCAN": "0.031 0.000 0.000", "LAK": "0.029 0.000 0.000", "HSE06": "0.029 0.000 0.000"}, "isotropic_coupling_MHz": {"r²SCAN": 121, "LAK": 111, "HSE06": 112}, "principal_values_MHz": {"r²SCAN": [119, 120, 124], "LAK": [109, 111, 114], "HSE06": [110, 111, 116]}}, {"nucleus": "¹¹⁵In of atom 19", "neighbours": "O at 2.06, 2.11, 2.19 and 2.33 Å; nearest metal In at 3.26 Å", "from_the_defect_Å": 1.96, "in_the_perfect_film": "O at 2.07, 2.08, 2.09, 2.19 and 2.34 Å; nearest metal In at 3.23 Å", "moved_from_there_Å": 0.1, "spin_in_s,_p_and_d": {"r²SCAN": "0.059 0.055 0.008", "LAK": "0.062 0.062 0.006", "HSE06": "0.068 0.056 0.009"}, "isotropic_coupling_MHz": {"r²SCAN": 1789, "LAK": 1752, "HSE06": 1897}, "principal_values_MHz": {"r²SCAN": [1726, 1729, 1912], "LAK": [1682, 1686, 1887], "HSE06": [1830, 1833, 2029]}}, {"nucleus": "¹¹⁵In of atom 41", "neighbours": "O at 2.09, 2.16 and 2.18 Å; H at 1.87 Å; nearest metal In at 3.26 Å", "from_the_defect_Å": 1.87, "in_the_perfect_film": "O at 2.04, 2.14, 2.16, 2.16 and 2.17 Å; nearest metal Zn at 3.18 Å", "moved_from_there_Å": 0.46, "spin_in_s,_p_and_d": {"r²SCAN": "0.042 0.038 0.010", "LAK": "0.045 0.042 0.009", "HSE06": "0.050 0.040 0.010"}, "isotropic_coupling_MHz": {"r²SCAN": 1302, "LAK": 1318, "HSE06": 1403}, "principal_values_MHz": {"r²SCAN": [1248, 1252, 1407], "LAK": [1257, 1262, 1434], "HSE06": [1345, 1349, 1516]}}, {"nucleus": "¹⁷O of atom 76", "neighbours_(and_how_many_O_each_metal_has)": "In at 2.16 Å (3 O), In at 2.20 Å (5 O), In at 2.21 Å (6 O), In at 2.44 Å (5 O)", "from_the_defect_Å": 2.79, "in_the_perfect_film": "In at 2.16 Å (6 O), In at 2.16 Å (5 O), In at 2.25 Å (5 O), In at 2.36 Å (6 O)", "moved_from_there_Å": 0.25, "spin_in_s,_p_and_d": {"r²SCAN": "0.005 0.050 0.000", "LAK": "0.005 0.054 0.000", "HSE06": "0.005 0.050 0.000"}, "isotropic_coupling_MHz": {"r²SCAN": -41.4, "LAK": -43.3, "HSE06": -43.4}, "principal_values_MHz": {"r²SCAN": [-31.3, -31.7, -61.0], "LAK": [-33.5, -33.9, -62.6], "HSE06": [-33.0, -33.5, -63.8]}}, {"nucleus": "¹⁷O of atom 79", "neighbours_(and_how_many_O_each_metal_has)": "In at 2.14 Å (5 O), In at 2.23 Å (6 O), In at 2.30 Å (6 O), In at 2.33 Å (4 O)", "from_the_defect_Å": 2.84, "in_the_perfect_film": "In at 2.19 Å (5 O), In at 2.23 Å (6 O), In at 2.26 Å (6 O), In at 2.34 Å (5 O)", "moved_from_there_Å": 0.13, "spin_in_s,_p_and_d": {"r²SCAN": "0.006 0.046 0.000", "LAK": "0.006 0.050 0.000", "HSE06": "0.006 0.045 0.000"}, "isotropic_coupling_MHz": {"r²SCAN": -51.7, "LAK": -53.1, "HSE06": -54.1}, "principal_values_MHz": {"r²SCAN": [-42.6, -42.9, -69.6], "LAK": [-44.1, -44.3, -70.9], "HSE06": [-44.8, -45.3, -72.3]}}, {"nucleus": "⁶⁷Zn of atom 71", "neighbours": "O at 1.93, 1.95 and 2.05 Å; H at 1.72 Å; nearest metal Zn at 2.81 Å", "from_the_defect_Å": 1.72, "in_the_perfect_film": "O at 1.87, 1.98, 2.08 and 2.11 Å; nearest metal Zn at 2.71 Å", "moved_from_there_Å": 1.02, "spin_in_s,_p_and_d": {"r²SCAN": "0.005 0.011 0.006", "LAK": "0.005 0.011 0.005", "HSE06": "0.005 0.011 0.004"}, "isotropic_coupling_MHz": {"r²SCAN": 22.0, "LAK": 21.9, "HSE06": 22.3}, "principal_values_MHz": {"r²SCAN": [18.7, 20.4, 26.8], "LAK": [18.8, 20.3, 26.4], "HSE06": [19.6, 20.6, 26.7]}}, {"nucleus": "¹¹⁵In of atom 23", "neighbours": "O at 2.14, 2.14, 2.21, 2.23, 2.26 and 2.29 Å; nearest metal Zn at 3.02 Å", "from_the_defect_Å": 4.92, "in_the_perfect_film": "O at 2.13, 2.14, 2.15, 2.19 and 2.28 Å; nearest metal In at 3.13 Å", "moved_from_there_Å": 0.26, "spin_in_s,_p_and_d": {"r²SCAN": "0.003 0.002 0.001", "LAK": "0.003 0.002 0.001", "HSE06": "0.003 0.002 0.001"}, "isotropic_coupling_MHz": {"r²SCAN": 97, "LAK": 78, "HSE06": 90}, "principal_values_MHz": {"r²SCAN": [94, 94, 103], "LAK": [75, 75, 85], "HSE06": [87, 87, 96]}}], "ESR_pattern's_standard_deviation_mT": {"whole": {"r²SCAN": 227.8, "LAK": 225.5, "HSE06": 242.7}, "without_the_nucleus_that_adds_most": {"r²SCAN": 134.5, "LAK": 135.9, "HSE06": 144.7}}, "run_times": ["r²SCAN single point with spin, and hyperfine couplings, in VASP (168 atoms): 1,466 s on 16 vCPUs (Intel Xeon).", "LAK single point with spin, and hyperfine couplings, in VASP (168 atoms): 2,900 s on 16 vCPUs (AMD EPYC).", "HSE06 single point with spin, and hyperfine couplings, in VASP (168 atoms): 2,811 s on 32 vCPUs (Intel Xeon)."]}